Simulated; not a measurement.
{"formula": "PaSnCl6", "space_group": "R-3", "property": "band gap", "method": {"name": "HSE06, without phonons or spin–orbit coupling", "program": "dft", "known_error": "We have no test on such magnets, and in our tests on four magnetic dioxides of actinides HSE06 missed the measured gap by 0.3 eV on average."}, "notes": ["Spin–orbit coupling, which is left out, splits a partly filled f shell, and may change this gap markedly.", "Coordinates of k are in the reciprocal axes of the conventional cell.", "The remaining notes are on the crystal's structure and ground state.", "Few compounds of Pa have been made, so a missing competing phase is likelier than usual.", "A partly filled 5f shell has several states in r²SCAN, and a calculation can end in one that is up to 0.1 eV per atom above the lowest, with another gap and another ranking of the magnetic orders.", "r²SCAN puts the filled 5f levels of protactinium too high and the empty ones too low, so the real gap may be much wider than r²SCAN's, as it was by 1.5 to 2 eV in our tests of three dioxides.", "r²SCAN+rVV10 can choose the wrong magnetic order, or give one to a crystal that really has none."], "caution": "The crystal's structure or ground state is in some doubt; see the notes after the results.", "values": {"band_gap_eV": 3.1, "gap_type": "direct", "valence_top_at": "zone-boundary point k = (0, 0.5, 1)", "conduction_bottom_at": "zone-boundary point k = (0, 0.5, 1)", "least_direct_gap_eV": 3.1, "band_gap_with_spin_orbit_eV": null}, "structure": {"cell": {"a": 6.614, "c": 18.759}, "sites": [["Pa", "3a", 0, 0, 0], ["Sn", "3b", 0, 0, 0.5], ["Cl", "18f", -0.0212, 0.3171, 0.0814]], "relaxed_in": "r²SCAN+rVV10", "starting_structure": "a calculated one from the Alexandria database"}, "ground_state": {"method": "r²SCAN+rVV10", "program": "dft", "energy_above_hull_meV_per_atom": 40, "band_gap_eV": 1.11, "band_gap_with_spin_orbit_eV": 0.89, "magnetic_order": "ferromagnetic", "kind_of_order_is_decided_in_this_method": false}, "notes_on_the_results": {"notes": ["Both edges belong to the majority spin.", "The valence bands are as high at the zone-boundary point k = (0, 0, 1.5), to within 0.01 eV.", "HSE06 with spin–orbit coupling isn't set up here for magnets. The change that the coupling makes in r²SCAN+rVV10 would leave a gap of 2.88 eV, but what it does to this partly filled shell there needn't hold in HSE06.", "The remaining notes are on the crystal's structure and ground state.", "The ground state's moments on protactinium are the spins alone, without the orbital moments that spin–orbit coupling brings. The real moments on protactinium, and their order, may be quite different, or they may vanish.", "The magnetic order is undecided, since the lowest states are too close to rank with confidence.", "The gap depends on the order: in r²SCAN+rVV10 and on the same k-points, another state, with opposed spins and no net moment, has a gap that is 0.10 eV wider."]}, "run_times": {"this_property": ["HSE06 single point with band energies, 2 runs (8 atoms, 50 k-points, bands at 2 k-points, spin-polarised): 1.9 to 3.4 min each on 16 vCPUs (Intel Xeon).", "PBEsol+U single point, 2 runs (8 atoms, 16 k-points, spin-polarised): 3 to 4 s each on 4 vCPUs (AMD EPYC).", "PBEsol+U search for the lowest filling of the orbitals (8 atoms, 16 k-points, spin-polarised, light settings): 4 s on 4 vCPUs (AMD EPYC).", "Together these used 86 vCPU-minutes."]}}